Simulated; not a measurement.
{"formula": "NaHF2", "space_group": "I4/mcm", "property": "elastic stiffness", "method": {"name": "r²SCAN, from the stresses under strains of about 1% with the atoms relaxed, at 0 K", "program": "dft", "known_error": "In our tests of r²SCAN on semiconductors and insulators without moments, the bulk modulus was typically 6% from the measured one (167 crystals), and the shear modulus 4%, mostly too high (57)."}, "notes": ["The constants are the independent ones, in Voigt's notation, with x along a and y in the plane of a and b.", "The first three moduli are a polycrystal's, as Hill's means of Reuss's and Voigt's bounds, and they give the sound speeds and the Debye temperature. The hydrostatic bulk modulus is a single crystal's, in the limit of zero pressure. The minimum conductivity is Cahill's estimate of what vibrations alone would carry in the same solid fully disordered, at high temperature, and isn't the crystal's.", "An elastically stable crystal can still have unstable vibrations.", "The remaining notes are on the crystal's structure and ground state.", "The gap of a halide in r²SCAN is typically 25 to 35% too narrow, by our tests."], "structure": {"cell": {"a": 5.145, "c": 5.753}, "sites": [["Na", "4a", 0, 0, 0.25], ["H", "4d", 0, 0.5, 0], ["F", "8h", 0.1563, 0.6563, 0]], "relaxed_in": "r²SCAN", "starting_structure": "a calculated one from the Materials Cloud three-dimensional crystals database, as copied in the data set Massive Atomic Diversity"}, "values": {"bulk_modulus_GPa": 45.1, "shear_modulus_GPa": 25.5, "young_modulus_GPa": 64.3, "poisson_ratio": 0.26, "elastically_stable": true, "elastic_constants_GPa": {"C11": 97.3, "C12": 47.6, "C13": 13.9, "C33": 74.0, "C44": 14.3, "C66": 51.5}, "density_g_per_cm3": 2.7, "hydrostatic_bulk_modulus_GPa": 43.6, "bulk_modulus_bounds_GPa": [43.6, 46.6], "shear_modulus_bounds_GPa": [22.0, 28.9], "universal_anisotropy_index": 1.6, "bulk_over_shear_modulus": 1.77, "young_moduli_along_x_y_z_GPa": [73.3, 73.3, 71.3], "linear_compressibilities_along_x_y_z_per_TPa": [5.81, 5.81, 11.3], "longitudinal_sound_speed_km_per_s": 5.41, "transverse_sound_speed_km_per_s": 3.07, "mean_sound_speed_km_per_s": 3.41, "debye_temperature_K": 479, "minimum_lattice_thermal_conductivity_W_per_m_K": 1.4}, "measured": ["Measured on NaHF2 (R-3m): density 2.14 g/cm³."], "ground_state": {"method": "r²SCAN", "program": "dft", "energy_above_hull_meV_per_atom": 18, "magnetic_order": "none"}, "notes_on_the_results": {"notes": ["The remaining notes are on the crystal's structure and ground state.", "The crystal lies 18 meV per atom above another structure of this formula, a measured one (COD 1541847) in space group R-3m."]}, "run_times": {"this_property": ["r²SCAN relaxation in a fixed cell for the elastic constants, 2 runs (8 atoms, 256 k-points, 3 steps): 5 to 7 s each on 16 vCPUs (AMD EPYC).", "r²SCAN relaxation in a fixed cell for the elastic constants, 2 runs (8 atoms, 256 k-points, 3 steps): 11 to 12 s each on 4 vCPUs (AMD EPYC).", "Together these used 4.7 vCPU-minutes."]}}